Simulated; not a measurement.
{"formula": "Ba2AgAu6Bi", "space_group": "C2/m", "property": "optical response and colour of a metal", "method": {"name": "r²SCAN", "program": "dft", "known_error": "In our tests on 21 metals, its reflectance near 633 nm missed the measured one by 4 percentage points in the median, but by 19 to 28 in copper, TiN and AuAl₂, and in an earlier test by 38 in VN."}, "notes": ["The spectrum is that of independent particles, without local fields or spin–orbit coupling. The free electrons' damping isn't calculated, but taken as 0.1 eV. The transitions between bands are smeared by 0.1 eV, and their lifetimes, which would smooth peaks and dips, are left out.", "A reflectance is a flat surface's at normal incidence, and the colour is that of its mirror reflection in daylight. They and ε are means over polarisations. The film is free-standing and has that mean ε, and the sunlight is AM1.5G. The sphere is far smaller than the wavelength, and a value for a range is a mean over photon energy.", "r²SCAN puts the filled d bands of Au too high, so any transitions from them begin too low, in a true metal by some tenths of an eV.", "The lowest plasmon is taken as the first energy at which ε₁ rises through zero with an ε₂ under 2, or under 5 if that zero is sharp. The strongest peak of energy loss can lie far higher. Over 8 eV ε₁ often grazes zero, so the plasmon can be many eV wide, and another zero could have counted. Its energy hasn't been tested against measurement."], "values": {"unscreened_plasma_energy_of_free_electrons_eV": 3.21, "least_unscreened_plasma_energy_over_polarisations_eV": 1.95, "polarisation_of_plasmon_and_onset": "in the direction in which the crystal conducts best", "lowest_plasmon_eV": 8.71, "interband_onset_eV": null, "reflectance_percent": {"450 nm": 54, "550 nm": 59, "633 nm": 63, "650 nm": 62}, "permittivity_at_633_nm": {"ε1": -7.6, "ε2": 19}, "interband_ε2": {"0.5 eV": 41, "0.75 eV": 29, "1 eV": 25, "1.25 eV": 29, "1.5 eV": 27, "2 eV": 18, "3 eV": 7.4, "5 eV": 4.7}, "plasmonic_quality_−ε1/ε2_at_633_nm": 0.39, "colour_CIELAB": {"L*": 82, "a*": 0, "b*": 5, "C*": 5}, "sunlight_absorbed_by_an_opaque_piece_percent": 42, "daylight_through_a_10_nm_film_percent": 29, "width_of_hyperbolic_range_eV": 0.0, "absorption_of_a_small_sphere_in_water_um2_per_um3": {"400 to 700 nm": 23, "700 to 1350 nm": 4.5}, "mean_interband_ε2_from_800_to_2500_nm": 29}, "structure": {"cell": {"a": 13.587, "b": 5.532, "c": 9.785, "beta": 133.45}, "sites": [["Ba", "4i", 0.4634, 0, 0.2081], ["Ag", "2a", 0, 0, 0], ["Au", "4i", 0.1701, 0, 0.4133], ["Au", "8j", 0.2374, 0.2514, 0.2365], ["Bi", "2c", 0, 0, 0.5]], "relaxed_in": "r²SCAN", "starting_structure": "a calculated one from the Alexandria database"}, "ground_state": {"method": "r²SCAN", "program": "dft", "energy_above_hull_meV_per_atom": 118, "magnetic_order": "none"}, "notes_on_the_results": {"notes": ["The free electrons' plasma energy is 3.21 eV (3.8 nearly perpendicular to the bc plane, 3.6 along b and 2.0 at 10° from c). The plasmon is given for light polarised in the direction in which the crystal conducts best. That polarisation's ε₁ first rises through zero at 4.37 eV, but with an ε₂ of 4.5 that is too damped to count as a plasmon. With such a loss a zero counts only if its width is under a fifth of its energy, and this one's width is more than that energy. The lowest zero that is sharp, or has little loss, is the plasmon at 8.71 eV.", "For light polarised in the direction in which the crystal conducts best, the ε₂ of the transitions between bands is already over 1 at 0.3 eV, the lowest energy that is looked at, so no onset is given. A clear window, in which it stays under 1 just above the plasmon, is looked for only where the plasmon lies under 5 eV.", "At 633 nm, by axis, ε is −16 + 18i along a, −5.8 + 18i along b and −1.3 + 22i perpendicular to the ab plane. Depending on the polarisation, the reflectance runs from 56 to 72%, a contrast of 16 points.", "The absorption of a small sphere of it in water has no strong, clear peak between 0.5 and 5 eV, but rises to 76 μm² per μm³ by 5 eV. The sphere's plasmon needs ε₁ near −3.5 and a small ε₂.", "From 0.31 eV to 1.90 eV, ε₁ is negative for one polarisation and positive for another, and that is the widest of several such stretches. But to count as hyperbolic it has to be larger in size than ε₂ in both, and no such range is 0.05 eV wide. Within that stretch it comes nearest at 1.68 eV, where ε is −13 + 30i at 7° from a and 12 + 27i nearly perpendicular to the ab plane."]}, "run_times": {"this_property": ["r²SCAN single point with independent-particle optics (10 atoms, 256 k-points, 128-point k-mesh for the optics, 169 bands, k·p interpolation between the k-points): 35 s on 16 vCPUs (AMD EPYC)."]}}